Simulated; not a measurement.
{"formula": "Rb3Nb(O2)4", "space_group": "I-42m", "property": "phonon spectrum", "method": {"name": "harmonic phonons by finite displacements in r²SCAN", "program": "The DFT code for the forces and phonopy 4.13 for the interpolation, with our own scripts for the force constants and sums", "known_error": "In our tests of r²SCAN on insulators without moments, the highest optical frequency at Γ, without any longitudinal shift, was typically 1.3% from the measured one (91 crystals) and the entropy at 298 K 1.2% (62), with nine in ten within about 6 and 4%, but one soft polar mode was 30% too low."}, "notes": ["The force constants are from frozen waves at 4 distinct wavevectors, on a superlattice that is at least 12 Å across.", "The LO–TO splitting is from Born charges and ε∞ found by perturbation theory with r²SCAN.", "The sums over the modes are given whether or not the crystal survives to each temperature, and leave out anharmonicity and thermal expansion.", "An instability between the calculated wavevectors could be missed, as could a weak one to a uniform strain.", "The Debye temperature is that of a Debye spectrum with the same mean frequency, and can lie far from the usual one, which rests on the sound waves.", "The dispersion's lines are in the reciprocal axes of the conventional cell, and run from Γ up to the wave that doubles the primitive cell. A point with * is interpolated, which is least sure for the lowest branches, and can make a real mode imaginary. At ζ = 0 the longitudinal modes have their shift for that direction.", "Wavevectors q are in the reciprocal axes of the conventional cell.", "The remaining notes are on the crystal's structure and ground state.", "In a wide-gap oxide of Ti, V, Nb, Ta, Mo or W, the gap in r²SCAN is typically 0 to 15% below the measured edge of absorption, by our tests."], "values": {"has_imaginary_modes": false, "highest_frequency_cm-1": 911, "optical_frequencies_at_gamma_cm-1": [42, 65, 66, 66, 88, 88, 100, 105, 117, 117, 141, 141, 203, 207, 207, 248, 259, 263, 291, 291, 310, 405, 405, 445, 512, 533, 533, 547, 582, 885, 885, 889, 910], "frequencies_at_zone_boundary_cm-1": {"q = (0, 0, 1)": [19, 41, 41, 63, 63, 73, 76, 76, 77, 96, 110, 115, 115, 128, 128, 208, 208, 211, 244, 258, 280, 287, 287, 315, 402, 402, 443, 518, 548, 548, 551, 596, 886, 886, 890, 909], "q = (1/2, 1/2, 0)": [30, 44, 50, 55, 69, 77, 81, 87, 93, 100, 112, 115, 118, 118, 125, 208, 209, 215, 246, 260, 260, 294, 296, 310, 405, 406, 456, 512, 539, 547, 566, 581, 885, 889, 890, 910], "q = (1/2, 0, 1/2)": [43, 43, 51, 54, 70, 79, 82, 82, 91, 102, 105, 109, 112, 126, 133, 205, 207, 212, 246, 262, 266, 291, 295, 311, 402, 418, 445, 511, 542, 548, 550, 596, 886, 887, 891, 910]}, "dispersion_cm-1": {"(ζ, 0, 0)": {"ζ = 0": [0, 0, 0, 42, 65, 66, 66, 87, 91, 100, 105, 117, 136, 141, 155, 203, 207, 211, 248, 259, 263, 291, 296, 310, 405, 425, 445, 512, 533, 547, 576, 582, 885, 889, 892, 910], "ζ = 1/2*": [23, 43, 45, 57, 68, 69, 79, 82, 98, 104, 109, 109, 113, 126, 134, 206, 207, 212, 246, 259, 268, 292, 293, 311, 401, 417, 443, 512, 543, 548, 565, 586, 886, 889, 889, 910], "ζ = 1": [19, 41, 41, 63, 63, 73, 76, 76, 77, 96, 110, 115, 115, 128, 128, 208, 208, 211, 244, 258, 280, 287, 287, 315, 402, 402, 443, 518, 548, 548, 551, 596, 886, 886, 890, 909]}, "(ζ, ζ, 0)": {"ζ = 0": [0, 0, 0, 42, 65, 66, 66, 87, 91, 100, 105, 117, 136, 141, 155, 203, 207, 211, 248, 259, 263, 291, 296, 310, 405, 425, 445, 512, 533, 547, 576, 582, 885, 889, 892, 910], "ζ = 1/4*": [25, 38, 43, 56, 63, 63, 78, 87, 88, 104, 107, 107, 124, 135, 141, 206, 208, 212, 247, 260, 261, 294, 295, 310, 406, 414, 452, 512, 536, 547, 572, 582, 885, 888, 891, 910], "ζ = 1/2": [30, 44, 50, 55, 69, 77, 81, 87, 93, 100, 112, 115, 118, 118, 125, 208, 209, 215, 246, 260, 260, 294, 296, 310, 405, 406, 456, 512, 539, 547, 566, 581, 885, 889, 890, 910]}, "(0, 0, ζ)": {"ζ = 0": [0, 0, 0, 61, 65, 66, 66, 87, 87, 100, 117, 117, 138, 141, 141, 203, 207, 207, 248, 263, 266, 291, 291, 310, 405, 405, 446, 512, 533, 533, 547, 616, 885, 885, 893, 910], "ζ = 1/2*": [26, 26, 46, 58, 58, 58, 84, 88, 88, 99, 108, 118, 118, 134, 134, 207, 208, 208, 245, 263, 272, 289, 289, 312, 405, 405, 445, 515, 541, 541, 551, 604, 885, 885, 892, 910], "ζ = 1": [19, 41, 41, 63, 63, 73, 76, 76, 77, 96, 110, 115, 115, 128, 128, 208, 208, 211, 244, 258, 280, 287, 287, 315, 402, 402, 443, 518, 548, 548, 551, 596, 886, 886, 890, 909]}}, "density_of_states": {"bin_width_cm-1": 50, "percent_of_modes": [6, 20, 15, 0, 11, 11, 3, 0, 8, 1, 9, 5, 0, 0, 0, 0, 0, 8, 3]}, "mean_frequency_cm-1": 310, "mean_frequency_by_element_cm-1": {"Rb": 81, "Nb": 282, "O": 399}, "debye_temperature_of_the_mean_frequency_K": 594, "widest_gap_cm-1": 269, "branch_groups": [{"branches": 15, "range_cm-1": [0, 155], "kinetic_energy_percent": {"Rb": 59, "O": 32}}, {"branches": 3, "range_cm-1": [203, 215], "kinetic_energy_percent": {"O": 88}}, {"branches": 1, "range_cm-1": [244, 248], "kinetic_energy_percent": {"O": 95}}, {"branches": 2, "range_cm-1": [258, 280], "kinetic_energy_percent": {"O": 88, "Nb": 11}}, {"branches": 2, "range_cm-1": [287, 296], "kinetic_energy_percent": {"O": 94}}, {"branches": 1, "range_cm-1": [310, 315], "kinetic_energy_percent": {"O": 98}}, {"branches": 2, "range_cm-1": [400, 425], "kinetic_energy_percent": {"O": 92}}, {"branches": 1, "range_cm-1": [443, 456], "kinetic_energy_percent": {"O": 99}}, {"branches": 1, "range_cm-1": [510, 518], "kinetic_energy_percent": {"O": 100}}, {"branches": 4, "range_cm-1": [533, 616], "kinetic_energy_percent": {"O": 77, "Nb": 23}}, {"branches": 3, "range_cm-1": [885, 893], "kinetic_energy_percent": {"O": 99}}, {"branches": 1, "range_cm-1": [909, 911], "kinetic_energy_percent": {"O": 100}}], "zero_point_energy_meV_per_atom": 57.6, "vibrational_free_energy_meV_per_atom": {"50 K": 57, "100 K": 53, "200 K": 36, "298 K": 11, "600 K": -103, "1000 K": -310}, "vibrational_entropy_J_per_K_mol_atoms": {"50 K": 4.4, "100 K": 10.8, "200 K": 20.7, "298 K": 28.1, "600 K": 43.3, "1000 K": 55.5}, "isochoric_heat_capacity_J_per_K_mol_atoms": {"50 K": 6.8, "100 K": 11.7, "200 K": 17.1, "298 K": 19.9, "600 K": 23.2, "1000 K": 24.3}, "isochoric_specific_heat_at_298_K_J_per_g_K": 0.501, "mean_on_site_force_constant_N_per_m": {"Rb": 41, "Nb": 684, "O": 216}, "rms_displacement_along_one_axis_at_298_K_Å": {"Rb": 0.161, "Nb": 0.101, "O": 0.143}, "rms_displacement_along_one_axis_at_0_K_Å": {"Rb": 0.055, "Nb": 0.038, "O": 0.069}, "rms_displacement_by_axis_at_298_K_Å": {"Rb": {"c": 0.201, "perpendicular to c": 0.138}, "Nb": {"c": 0.106, "perpendicular to c": 0.099}, "O": {"c": 0.144, "perpendicular to c": 0.142}}}, "measured": ["The measured highest Raman-active phonon that isn't an LO mode is 838 cm⁻¹, by Raman scattering, on a powder (Haeuseler et al., Zeitschrift für Naturforschung, 1997).", "A measured frequency includes anharmonicity, which a harmonic one leaves out, and a mode that the measurement doesn't see can lie higher.", "Measured: highest zone-centre phonon 838 cm⁻¹ (powder, Raman)."], "structure": {"cell": {"a": 7.1, "c": 7.961}, "sites": [["Rb", "2a", 0, 0, 0], ["Rb", "4d", 0, 0.5, 0.25], ["Nb", "2b", 0, 0, 0.5], ["O", "8i", 0.1353, 0.1353, 0.3149], ["O", "8i", 0.2045, 0.2045, 0.4795]], "relaxed_in": "r²SCAN", "starting_structure": "a calculated one from the Materials Project"}, "ground_state": {"method": "r²SCAN", "program": "dft", "energy_above_hull_meV_per_atom": 79, "magnetic_order": "none"}, "notes_on_the_results": {"notes": ["The optical frequencies at Γ are without the shift of the longitudinal modes, which takes none above the highest.", "The zone's boundary is listed only where a wave doubles the cell. The softest mode there has 94% of its kinetic energy on Rb, and moves the atoms mostly along c. Rb moves furthest."]}, "run_times": {"this_property": ["r²SCAN single point, 15 runs (12 atoms, 128 k-points): 14 to 32 s each on 4 vCPUs (AMD EPYC), summing to 6.5 min.", "r²SCAN single point, 36 runs (24 atoms): from 12 s to 27 s (both of those: 64 k-points) on 16 vCPUs, summing to 9.2 min.", "r²SCAN DFPT permittivity and Born charges with their ground state (12 atoms, 75 k-points, further k-points of its own for the field's response): 12 s on 4 vCPUs (AMD EPYC 9R45).", "phonopy, phonon spectrum and thermal properties from given force constants (12 atoms): 3 s on 4 vCPUs (Intel Xeon).", "phonopy, phonon density of states from given force constants (12 atoms): 2 s on 4 vCPUs (Intel Xeon).", "phonopy, phonon dispersion from given force constants (12 atoms): 1 s on 4 vCPUs (Intel Xeon).", "Together these used 2.9 vCPU-hours."]}}